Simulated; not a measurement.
{"formula": "HgIrBr6", "space_group": "C2/m", "property": "Bader charges", "method": {"name": "r²SCAN+rVV10, with Bader's analysis of the density", "program": "our DFT code", "known_error": "In our tests on over 100 crystals, our DFT code's and VASP's mean charges of an element differed by 0.01 e in the median, and by about 0.3 e at most, in perchlorates, where our DFT code's match a calculation with all the electrons."}, "notes": ["A Bader charge is not an oxidation state: in a salt it's usually smaller, and in an alloy it also counts how the atoms share the space.", "Our own script averages the atoms' charges, and gives any maximum of the density on a bond between two like atoms of a non-metal or metalloid to those atoms.", "Electrons between the atoms, as in an electride, count as an atom's unless the density has a maximum there.", "The values leave out spin–orbit coupling.", "The remaining notes are on the crystal's structure and ground state.", "The ground state's two gaps alone don't show whether spin–orbit coupling has inverted the bands.", "Without a U, r²SCAN+rVV10 can turn an insulating oxide or halide with moments into a metal.", "The magnetic orders were compared without spin–orbit coupling, which is strong on Ir, and can change which is lowest.", "r²SCAN+rVV10 can give a metal moments that are too large, or that the real one lacks, and can choose the wrong order."], "caution": "The crystal's structure or ground state is in some doubt; see the notes after the results.", "structure": {"cell": {"a": 6.858, "b": 10.829, "c": 6.601, "beta": 110.96}, "sites": [["Hg", "2a", 0, 0, 0], ["Ir", "2d", 0, 0.5, 0.5], ["Br", "4i", 0.2851, 0, 0.7263], ["Br", "8j", 0.2249, 0.3374, 0.7342]], "relaxed_in": "r²SCAN+rVV10", "starting_structure": "a calculated one from the Alexandria database"}, "values": {"mean_charges_e": {"Hg": 0.72, "Ir": 0.82, "Br": -0.26}, "mean_basin_volumes_Å3": {"Hg": 22.1, "Ir": 15.7, "Br": 31.8}}, "ground_state": {"method": "r²SCAN+rVV10", "program": "our DFT code", "energy_above_hull_meV_per_atom": 55, "magnetic_order": "antiferromagnetic"}, "notes_on_the_results": {"notes": ["The remaining notes are on the crystal's structure and ground state.", "In its magnetic order, a distortion strains the crystal by up to 0.2% and shifts atoms by up to 0.03 Å, which is averaged out in the structure that is given."]}, "run_times": {"this_property": ["Our DFT code, r²SCAN+rVV10 single point with Bader charges (16 atoms, 256 k-points, spin-polarised): 3.1 min on 16 vCPUs (Intel Xeon)."]}}